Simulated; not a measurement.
{"formula": "Rh2Cu2Zn3", "space_group": "R-3m", "property": "orbital make-up of the electronic states", "method": {"name": "r²SCAN, with Löwdin's projections of the states", "program": "our DFT code", "known_error": "In our tests on 61 crystals, our DFT code and VASP agreed within 0.05 eV on a centre and 1 point on a share nine times in ten, but another choice of orbitals often changes a share by 10 to 60% of itself, and typically moves a centre by 0.1 eV, or by 0.3 for an early metal's d and 0.7 for a metal's p."}, "notes": ["Our DFT code projects the states on free atoms' orbitals, made orthogonal by Löwdin's method, and our own script averages over energy, so counts and shares are approximate.", "A shell's centre is the mean energy of the middle 80% of its filled states, over all its element's atoms, and its marks are the means around their 10% and 90% points. Its count includes its share of the bonds, so a formally empty shell has one too.", "In our tests against measurement (in arXiv:1505.05245 and arXiv:2007.11150), r²SCAN put the d states of Zn and Cd 1.6 to 3.2 eV too high.", "Energies are from the Fermi level, and states are counted down to −12 eV, or −17 for Zn 3d. A shell may have gaps between its marks, so its centre is a mean and needn't be a level. Weight in a distant band can pull a mark far out, and the centre too.", "Densities of states are of both spins, and are converged to about 5%, except beside narrow peaks and in dips. Those at the Fermi level are averaged over about 0.1 eV, so beside a steep edge they take in its tail."], "caution": "Some of these results are doubtful; see the notes after them.", "values": {"filled_shells": {"Rh 4d": {"electrons_per_atom": 8.8, "centre_eV": -2.08, "lower_mark_eV": -4.8, "upper_mark_eV": -0.6}, "Cu 3d": {"electrons_per_atom": 9.8, "centre_eV": -2.81, "lower_mark_eV": -3.9, "upper_mark_eV": -1.7}, "Zn 3d": {"electrons_per_atom": 10.0, "centre_eV": -7.19, "lower_mark_eV": -7.6, "upper_mark_eV": -6.4}}, "states_at_the_fermi_level_per_eV_per_atom": 0.42, "mean_states_per_eV_per_atom_in_ranges_from_the_fermi_level": {"−1.5 to 0 eV": 0.97, "−0.3 to 0 eV": 0.5, "0 to 0.3 eV": 0.35, "0 to 1.5 eV": 0.25}, "shares_at_the_fermi_level_percent": {"Rh 4d": 48, "Cu 3d": 9, "Zn 3d": 2, "the rest": 41}, "states_at_the_fermi_level_per_eV_per_atom_of_its_element": {"Rh 4d": 0.71, "Cu 3d": 0.13, "Zn 3d": 0.015}}, "structure": {"cell": {"a": 4.15, "c": 18.154}, "sites": [["Rh", "6c", 0, 0, 0.2843], ["Cu", "6c", 0, 0, 0.14], ["Zn", "3a", 0, 0, 0], ["Zn", "6c", 0, 0, 0.4295]], "relaxed_in": "r²SCAN", "starting_structure": "a calculated one from the Alexandria database"}, "ground_state": {"method": "r²SCAN", "program": "our DFT code", "energy_above_hull_meV_per_atom": 89, "magnetic_order": "none"}, "notes_on_the_results": {"notes": ["Within 1.5 eV of the Fermi level the density of states, per eV and atom and averaged over about 0.1 eV, is highest (1.33) at −1.30 eV. Within 1.5 eV of the Fermi level it is lowest (0.19) at +1.10 eV.", "The rest of the states lies in shells that aren't named, such as most elements' outer s, or in no orbital, as between the atoms. At the Fermi level it is so large that the named shells are a poor description. Most metals' empty p shells aren't projected on, so their neighbours' counts and shares take in part of that weight."]}, "run_times": {"this_property": ["Our DFT code, r²SCAN single point with density of states (7 atoms, 10×10×10 k-mesh, 19×19×19 k-mesh for the density of states): 22 s on 16 vCPUs (AMD EPYC)."]}}